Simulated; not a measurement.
{"formula": "Pt2Si", "space_group": "I4/mmm", "property": "dilute substitutional solute", "of": {"solute": "Sr"}, "method": {"name": "r²SCAN supercell, relaxed in a fixed cell and corrected for its strain", "program": "our DFT code", "known_error": "In pure non-magnetic metals, plain r²SCAN missed 22 measured heats of solution by 0.13 eV on average and up to 0.5, 32 changes of volume by 0.6 Å³ and up to 3.8, with transition metals' the worst, and 18 bindings with a vacancy by 0.07 eV and up to 0.2, and all three heats at saturation were 0.3 to 0.7 eV too high; no compound was checked."}, "notes": ["One atom of Sr took the place of one of Si or Pt in a supercell of 48 atoms that repeats every 9.9 Å, and the atoms were relaxed in the fixed cell. Each of two unlike sites was calculated.", "No site between the atoms was calculated. Each relaxation kept its starting symmetry, so a lower form with less would have been missed. Zero-point motion and the entropy of vibrations are left out.", "The values leave out spin–orbit coupling."], "caution": "Some of these results are doubtful; see the notes after them.", "structure": {"cell": {"a": 3.945, "c": 5.952}, "sites": [["Pt", "4d", 0, 0.5, 0.25], ["Si", "2a", 0, 0, 0]], "relaxed_in": "r²SCAN", "starting_structure": "a measured one from the Crystallography Open Database"}, "values": {"replaces": "Si", "heat_of_solution_from_its_element_eV": 1.28, "chemical_potential_of_the_replaced_atom_for_that_heat_from_its_element_eV": -1.88, "heat_of_solution_at_saturation_eV": 3.69, "change_of_volume_Å3_per_solute_atom": 21.8}, "ground_state": {"method": "r²SCAN", "program": "our DFT code", "energy_above_hull_meV_per_atom": 0, "magnetic_order": "none"}, "repeats": [{"of": "a solute", "report": ["Sr as a solute, by VASP in r²SCAN, with the atoms where our DFT code left them, and our DFT code's values in brackets: its heat of solution is 1.23 eV (1.28), its heat at saturation is 3.64 eV (3.69) and it changes the volume by 21.7 Å³ (21.8).", "Only the sites that gave those values were repeated. The repeat keeps the first calculation's atoms and supercell, so it doesn't show whether a lower form was missed, or test the supercell's size. It takes the first calculation's corrections for finer k-points and for the cell's swelling, its bulk modulus, and its chemical potentials as counted from the elements."], "run_times": {"this_calculation": ["Our DFT code, r²SCAN single point (3 atoms, 432 k-points): 3 s on 4 vCPUs (Intel Xeon 6975P-C)."]}}], "notes_on_the_results": {"notes": ["Its heat of solution on Si is 1.28 eV, counted from fcc Sr (space group Fm-3m, ferromagnetic in r²SCAN, unlike the real metal; the moments lower it by about 8 meV per atom). That is for the growth of the host that favours the solute most, with a chemical potential, counted from the element at 0 K, of −1.88 eV for Si, in equilibrium with solid Pt₅Si₂ from our own calculations. It would be 2.48 eV on Pt, in the growth that favours each. So those differences aren't site preferences. In a growth in which the host is poorest in Si, the Sr prefers the site of Si to that of Pt by 1.90 eV. In a growth in which the host is poorest in Pt, the Sr prefers the site of Pt to that of Si by 0.22 eV. At saturation the heat on Si is 3.69 eV, with chemical potentials, counted from the elements at 0 K, of −2.26 eV for Sr and −1.73 eV for Si, in equilibrium with solid SrPt₂ from the Materials Project. The higher that is, the less dissolves.", "Relaxing moves the nearest atoms: 8 Pt by 0.31 Å outwards on average. By the cell's stress and the host's bulk modulus, each atom of Sr would swell the crystal by 21.8 Å³, or 141% of a mean atom's volume. For the fixed cell's strain, 0.30 eV has been taken off its energy there. For so large a misfit, larger cells changed the heats by up to 0.2 eV in our tests. No moment was put on the solute."]}, "run_times": {"this_property": ["Our DFT code, r²SCAN single point, 7 runs: from 9 s (3 atoms, 3,072 k-points) to 82 s (48 atoms, 192 k-points) on 16 vCPUs (AMD EPYC), summing to 3.9 min.", "Our DFT code, r²SCAN relaxation in a fixed cell, 4 runs (48 atoms, 3×3×3 k-mesh): from 23 s (5 steps) to 36 s (6 steps) on 16 vCPUs (AMD EPYC), summing to 2.0 min.", "Its runs, timed or not, include those on the perfect crystal, but not any shared ones behind its elements' energies and its competing phases."]}}